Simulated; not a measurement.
{"formula": "MnFe2GaN", "space_group": "C2/m", "property": "plasma frequency and Fermi velocity", "method": {"name": "r²SCAN", "program": "The DFT code and BoltzTraP2 26.3.1", "known_error": "In our tests on 28 metals, its plasma frequencies missed the measured ones by 13% in the median and were mostly too high, most of all in the magnets Fe and FeSn, at 1.7 and 2.6 times the measured."}, "notes": ["BoltzTraP2 interpolated the bands from 3913 irreducible k-points. The sums over the Fermi surface are at 300 K, without spin–orbit coupling. The plasma frequency is Drude's, unscreened. All electrons are taken to have one mean free path λ, which isn't calculated. Correlations that make electrons heavier are left out.", "These are the figures of the magnetic order that is given, and can change much with that order.", "The remaining notes are on the crystal's structure and ground state.", "r²SCAN can give a metal moments that are too large, or that the real one lacks, and can choose the wrong order."], "caution": "The crystal's structure or ground state is in some doubt; see the notes after the results.", "values": {"plasma_frequency_eV": 2.5, "rms_fermi_velocity_1e5_m_per_s": 2.34, "resistivity_times_mean_free_path_1e-16_ohm_m2": 19.5, "lowest_plasma_frequency_eV": 2.09, "highest_plasma_frequency_eV": 2.69, "resistivity_times_mean_free_path_along_best_axis_1e-16_ohm_m2": 16.9, "resistivity_times_mean_free_path_along_worst_axis_1e-16_ohm_m2": 27.6}, "structure": {"cell": {"a": 5.549, "b": 5.353, "c": 3.884, "beta": 92.89}, "sites": [["Mn", "2a", 0, 0, 0], ["Fe", "4f", 0.25, 0.25, 0.5], ["Ga", "2b", 0, 0.5, 0], ["N", "2c", 0, 0, 0.5]], "relaxed_in": "r²SCAN", "starting_structure": "a calculated one from the Alexandria database"}, "ground_state": {"method": "r²SCAN", "program": "dft", "energy_above_hull_meV_per_atom": 145, "magnetic_order": "antiferromagnetic", "kind_of_order_is_decided_in_this_method": false}, "notes_on_the_results": {"notes": ["The plasma frequency is 2.69 eV at 7° from the normal to the bc plane, 2.68 along b and 2.09 at 7° from c, with a root mean square of 2.50. On their own k-mesh, these sums have 0.51 states per eV and atom at the Fermi level.", "The resistivity times λ is 16.9 × 10⁻¹⁶ Ω m² at 12° from the normal to the bc plane, 17.0 along b and 27.6 at 12° from c, with a harmonic mean of 19.5.", "The remaining notes are on the crystal's structure and ground state.", "The crystal's relaxation began in space group P4/mmm with 5 atoms in the primitive cell, and didn't keep that symmetry.", "The magnetic order is undecided, since the lowest states are too close to rank with confidence."]}, "run_times": {"this_property": ["r²SCAN single point with band energies, 12 runs (10 atoms, 9×9×9 k-mesh, spin-polarised): from 20 s (bands at 184 k-points) to 36 s (bands at 783 k-points) on 16 vCPUs (AMD EPYC), summing to 5.6 min.", "BoltzTraP2, band interpolation and Boltzmann transport, 3 runs (10 atoms): from 5 s (8 bands, 184 irreducible k-points) to 10 s (10 bands, 1,305 irreducible k-points) on 4 vCPUs (AMD EPYC), summing to 20 s.", "BoltzTraP2, band interpolation and Boltzmann transport (10 atoms, 10 bands, 3,913 irreducible k-points): 35 s on 32 vCPUs (Intel Xeon).", "Together these used 1.8 vCPU-hours."]}}